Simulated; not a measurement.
{"formula": "Y7Ni16", "space_group": "I-42m", "property": "relaxed structure and formation energy", "method": {"name": "r²SCAN", "program": "dft", "known_error": "On magnetic metals in our tests, it missed measured formation enthalpies by 0.08 eV per atom and volumes by 2% on average. Its competing phases and elements may have used any of our builds. Put on one zero, their energies agreed within 0.13 meV per atom in nine of ten, but about one magnetic run in fifty ended in another state."}, "notes": ["A learned potential took the relaxation's first steps, and DFT finished it. No distortion of lower symmetry was looked for, except any that an order of spins or orbitals brings, so the crystal may be unstable against one.", "The hull is built from a list of measured and predicted phases of these elements, in the same method. Most of those were relaxed by a learned potential and then loosely by DFT, which in a few left the potential's cell as it was.", "In our tests the cohesive energies of 22 transition metals missed by 0.4 eV per atom on average, and a compound carries its elements' errors in proportion.", "The states at the Fermi level are averaged over about 0.1 eV.", "A label such as Y1 counts that element's sites, in the structure's order.", "The formation energy is relative to hcp Y (ferromagnetic in r²SCAN, unlike the real metal; the moments lower that metal by about 40 meV per Y atom) and ferromagnetic fcc Ni.", "Our list of phases has no other structure of this formula, so none was compared."], "caution": "Some of these results are doubtful; see the notes after them.", "values": {"formation_energy_eV_per_atom": -0.366, "energy_above_hull_meV_per_atom": 1, "cohesive_energy_eV_per_atom": 4.86, "band_gap_eV": 0.0, "states_at_fermi_level_per_eV_per_atom": 0.82, "unenhanced_sommerfeld_coefficient_mJ_per_K2_per_mol_of_atoms": 1.93, "density_g_per_cm3": 7.34, "volume_Å3_per_atom": 15.36, "magnetic_order": "ferromagnetic", "kind_of_order_is_decided_in_this_method": false, "net_moment_μB_per_formula_unit": 0.76, "dimensions_of_bonding": 3, "is_polar": false, "nearest_neighbours_Å": {"Ni–Ni": 2.4, "Y–Ni": 2.75}, "neighbours": {"Y1": "12 Ni (8 at 2.87 and 4 at 2.90 Å) and 4 Y at 3.35 Å", "Y2": "12 Ni (4 at 2.84, 4 at 2.87 and 4 at 2.96 Å) and 4 Y at 3.30 Å", "Y3": "10 Ni at 2.75 to 3.26 Å and 3 Y (2 at 3.30 and 1 at 3.35 Å)", "Ni1": "6 Ni (1 at 2.40, 1 at 2.43 and 4 at 2.44 Å) and 4 Y (1 at 2.90, 2 at 2.96 and 1 at 3.07 Å)", "Ni2": "6 Ni at 2.43 to 2.77 Å and 5 Y (2 at 2.77, 2 at 2.84 and 1 at 3.26 Å)", "Ni3": "6 Ni at 2.44 to 2.67 Å and 5 Y at 2.75 to 3.02 Å"}, "lowest_mixture_of_other_formulas": [{"formula": "Y15Ni32", "space_group": "F-43m", "share_of_atoms": 0.786, "formation_energy_eV_per_atom": -0.371, "structure_is_from": "the Materials Project"}, {"formula": "YNi3", "space_group": "R-3m", "share_of_atoms": 0.214, "formation_energy_eV_per_atom": -0.349, "structure_is_from": "the Materials Project"}], "energy_above_that_mixture_meV_per_atom": 1}, "structure": {"cell": {"a": 7.083, "c": 14.08}, "sites": [["Y", "2a", 0, 0, 0], ["Y", "4d", 0, 0.5, 0.25], ["Y", "8i", 0.1983, 0.1983, 0.398], ["Ni", "8i", 0.1196, 0.1196, 0.1874], ["Ni", "8i", 0.1381, 0.1381, 0.6975], ["Ni", "16j", 0.114, 0.366, 0.0668]], "relaxed_in": "r²SCAN", "before_relaxation": {"source": "a guess, made by putting other elements into another crystal's structure, and relaxing or resizing it with learned potentials", "space_group": "I-42m", "cell": {"a": 7.111, "c": 14.089}, "sites": [["Y", "2a", 0, 0, 0], ["Y", "4d", 0, 0.5, 0.25], ["Y", "8i", 0.1958, 0.1958, 0.3993], ["Ni", "8i", 0.1187, 0.1187, 0.1885], ["Ni", "8i", 0.1398, 0.1398, 0.6974], ["Ni", "16j", 0.1122, 0.3648, 0.0673]]}}, "notes_on_the_results": {"notes": ["The relaxed crystal is itself among the listed phases, one built by analogy with a form of La₇Ni₁₆.", "The magnetic order is undecided, since the lowest states are too close to rank with confidence. DFT often gives a metal weak moments that the real one lacks, so this one's may not be real."]}, "run_times": {"relaxation_and_ground_state": ["The learned potential PET-OMat, first guess at the structure, which DFT may not use (23 atoms): 10 s on 4 vCPUs (AMD EPYC).", "r²SCAN single point, 2 runs (23 atoms): 47 s (5×5×5 k-mesh, light settings) and 69 s (32 k-points, spin-polarised) on 4 vCPUs (Intel Xeon).", "r²SCAN single point, 15 runs: from 12 s (23 atoms, 245 k-points) to 2.3 min (23 atoms, 5×5×5 k-mesh, spin-polarised, light settings) on 16 vCPUs, summing to 10 min.", "r²SCAN relaxation (23 atoms, 147 k-points, spin-polarised, 4 steps): 34 s on 16 vCPUs (AMD EPYC).", "r²SCAN single point with band energies (23 atoms, 245 k-points, bands at 70 k-points, spin-polarised): 48 s on 16 vCPUs (AMD EPYC).", "Together these used 3.3 vCPU-hours."]}}